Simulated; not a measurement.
{"formula": "La4RhGe", "space_group": "P2_1/m", "property": "electric field gradients and quadrupole couplings", "method": {"name": "r²SCAN", "program": "dft", "known_error": "In our tests on 74 crystals, none a known magnet or with a U, 83 quadrupole couplings lay typically 10% from the measured ones, but small ones can be far off, and in four salts with nearly degenerate d orbitals Fe's Mössbauer splittings were mostly 1.6 to 3 times too large."}, "notes": ["The gradients are for atoms at rest. Vzz is the tensor's principal value of largest size. A coupling is the size of eQVzz/h, for the isotope's tabulated quadrupole moment Q (Stone, IAEA, INDC(NDS)-0833, 2021). A site's number counts its element's sites in the structure's order.", "The gradients are those of the magnetic state, whose order, uneven filling of the orbitals or slight distortion can give a site a gradient or an asymmetry that the structure's symmetry forbids. Where it makes a site's atoms differ, the largest is given. An NQR line leaves out the hyperfine field of that order, which would split it."], "caution": "Some of these results are doubtful; see the notes after them.", "values": {"sites": {"La1": {"Vzz_1e21_V_per_m2": -12.6, "asymmetry": 0.92, "Vzz_axis": "towards a neighbouring Ge", "isotope": "139La", "quadrupole_coupling_size_MHz": 62.7, "highest_NQR_line_MHz": 12.2}, "La2": {"Vzz_1e21_V_per_m2": -5.66, "asymmetry": 0.05, "Vzz_axis": "towards a neighbouring Ge", "isotope": "139La", "quadrupole_coupling_size_MHz": 28.2, "highest_NQR_line_MHz": 6.04}, "La3": {"Vzz_1e21_V_per_m2": -13.5, "asymmetry": 0.92, "Vzz_axis": "at 78° to its shortest bond (to Rh)", "isotope": "139La", "quadrupole_coupling_size_MHz": 67.4, "highest_NQR_line_MHz": 13.1}, "Rh": {"Vzz_1e21_V_per_m2": 9.96, "asymmetry": 0.9}, "Ge": {"Vzz_1e21_V_per_m2": -5.35, "asymmetry": 0.19, "isotope": "73Ge", "quadrupole_coupling_size_MHz": 25.3, "highest_NQR_line_MHz": 4.21}}}, "structure": {"cell": {"a": 6.483, "b": 7.072, "c": 8.048, "beta": 91.7}, "sites": [["La", "2e", 0.0919, 0.25, 0.0978], ["La", "2e", 0.8647, 0.25, 0.5993], ["La", "4f", 0.4118, 0.5, 0.7714], ["Rh", "2e", 0.6997, 0.25, 0.9282], ["Ge", "2e", 0.3113, 0.25, 0.4533]], "relaxed_in": "r²SCAN", "starting_structure": "a calculated one from the Alexandria database"}, "ground_state": {"method": "r²SCAN", "program": "dft", "energy_above_hull_meV_per_atom": 80, "magnetic_order": "ferromagnetic", "kind_of_order_is_decided_in_this_method": false}, "notes_on_the_results": {"notes": ["At Rh and Ge, a coarser mesh of k-points may change the gradient by up to a quarter, or by 0.04 × 10²¹ V/m² where it is small.", "Where the asymmetry is near 1, Vzz's sign and axis say little.", "The remaining notes are on the crystal's structure and ground state.", "The magnetic order is undecided, since a rougher run with opposed spins, which are slight within the atomic spheres, ended near or below parallel spins and wasn't followed up. DFT often gives a metal weak moments that the real one lacks, so this one's may not be real."]}, "run_times": {"this_property": ["r²SCAN single point with electric field gradients, 2 runs (12 atoms, spin-polarised): 81 s (252 k-points) and 3.2 min (504 k-points) on 16 vCPUs (Intel Xeon)."]}}